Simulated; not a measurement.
{"material": "amorphous Ge₃₈Se₆₂", "family": "infrared chalcogenide glasses", "design": {"base": "Se", "second": "Ge", "second_percent": 38, "third": null, "third_percent": 0, "fourth": null, "fourth_percent": 0}, "nominal_atomic_percent": {"Ge": 38.0, "Se": 62.0}, "method": "One cell of this glass, which learned potentials quenched from the melt and DFT then relaxed. One cell's values scatter about the glass's. The melts were cooled under a load, which was chosen to bring six trial glasses near their measured densities. So fast a quench leaves more disorder than a real glass has, and the composition may really crystallise or unmix. VASP then calculated the cells in r²SCAN+rVV10 at one k-point, without spin. A cell counts as relaxed if no force is over 0.15 eV/Å. A learned potential proposes how the ions follow a strain or a field, and directions in which it slides are pinned. That can leave one cell's modulus a fifth too high. The moduli are Voigt's averages, an upper bound. Neighbours are counted within 0.4 Å of the sum of their covalent radii but not across four-membered rings, and their means are over the atoms. The mean bond length averages each kind of bond's median. The formation energy is from the elements' crystals and molecules, whose runs had their own cutoff and k-meshes, with no correction. The electrons' responses are plain r²SCAN's. The spectrum is of independent electrons on a finer mesh, with the empty bands raised by HSE06's shift. Tauc's line is fitted where α is 100,000 to 400,000 per cm. The index is at 1550 nm, from that spectrum alone. The index leaves out the defects' absorption, below the Tauc gap or under 0.25 eV in r²SCAN. A nearly gapless cell's index can be a fifth from the others'.", "check_against_measurements": {"summary": "Against measurements on chalcogenide films and glasses, this method's mean error, and its root-mean-square error in a change, were: density 3% low and 4% (32 cases, and 1 with no value); Young's modulus 14% low and 20% (32 cases); index 7% high and 11% (18 cases); dielectric constant κ 4% high and 24% (8 cases, and 2 with no value); Tauc gap 22% low and 29% (27 cases). Over amorphous materials of all sorts, they were 1% high and 2% for 50 bond lengths, and 1% high and 13% for 53 coordination numbers. Between like materials the Tauc gap did no better than predicting no change. There were too few cases to judge dielectric constant κ. No formation energy or thermal conductivity was compared.", "properties": {"density": {"bar": "met", "least_change_taken_as_resolved": "10%"}, "Young's modulus": {"bar": "missed, with an error in a change of 20%, against a bar of 13% and 44% for predicting no change", "least_change_taken_as_resolved": "22%"}, "refractive index": {"bar": "missed, with an error in a change of 11%, against a bar of 3.5% and 22% for predicting no change", "least_change_taken_as_resolved": "13%"}, "mean bond length": {"bar": "missed, with an error in a change of 2.7% among films, against a bar of 2% and 22% for predicting no change", "least_change_taken_as_resolved": "4%"}, "mean coordination number": {"bar": "missed, with an error in a change of 13% (15% among films), against a bar of 10% and 69% for predicting no change", "least_change_taken_as_resolved": "17%"}}, "failed": {"Tauc gap, between like materials": "an error in a change of 29%, against a bar of 9% and 24% for predicting no change"}}, "atoms_in_the_cell": {"Ge": 38, "Se": 62}, "density_g_per_cm3": 4.358, "youngs_modulus_gpa": 20.336, "mean_coordination": 2.72, "mean_bond_length_angstrom": 2.397, "formation_energy_ev_per_atom": -0.185, "static_dielectric_constant": 12.75, "refractive_index": 2.706, "tauc_gap_ev": 1.211, "bulk_modulus_gpa": 15.748, "shear_modulus_gpa": 7.914, "electronic_dielectric_constant": 7.043, "hse06_gap_between_levels_at_gamma_ev": 1.576, "failures": [], "structure_from_the_learned_potential": {"cubic_cell_side_angstrom": 14.244, "positions_angstrom": {"Ge": [[9.458, 4.784, 7.179], [3.951, 3.933, 3.262], [2.633, 5.477, 10.136], [3.598, 11.56, 7.974], [6.587, 5.439, 1.979], [9.397, 6.638, 1.214], [5.565, 13.918, 6.494], [1.994, 7.892, 12.764], [12.09, 9.616, 6.854], [7.987, 11.871, 4.053], [13.754, 6.249, 12.22], [0.475, 2.307, 10.499], [2.264, 1.074, 8.501], [1.257, 11.45, 13.565], [0.298, 9.19, 4.422], [8.508, 9.259, 12.921], [10.483, 12.499, 7.598], [2.56, 14.243, 5.133], [7.736, 13.149, 14.159], [13.731, 11.483, 2.559], [10.012, 0.68, 5.018], [1.821, 0.038, 12.441], [3.906, 8.406, 8.364], [10.526, 9.546, 10.038], [6.947, 6.609, 7.206], [10.006, 0.904, 0.474], [10.347, 12.782, 11.716], [12.719, 4.607, 0.54], [7.09, 0.906, 12.577], [11.592, 1.93, 8.623], [13.242, 0.076, 0.421], [5.695, 1.616, 1.822], [4.798, 2.114, 10.914], [6.657, 13.992, 3.399], [5.595, 9.146, 4.928], [6.501, 10.242, 1.434], [12.598, 3.73, 5.607], [0.773, 5.413, 4.624]], "Se": [[11.934, 2.138, 1.146], [7.924, 5.101, 0.067], [7.405, 10.301, 5.804], [7.147, 4.267, 7.523], [2.36, 6.659, 8.103], [12.432, 1.509, 10.774], [2.416, 13.312, 0.269], [13.579, 10.587, 0.353], [9.159, 2.084, 12.875], [8.878, 0.987, 2.635], [4.7, 9.436, 2.78], [3.171, 10.145, 9.824], [0.519, 12.512, 11.545], [4.08, 1.518, 6.574], [7.436, 0.901, 5.567], [3.034, 9.856, 13.574], [8.72, 10.539, 2.226], [3.493, 0.059, 10.635], [13.851, 3.603, 3.582], [13.545, 5.741, 6.467], [6.348, 3.516, 3.529], [4.534, 12.719, 4.721], [12.049, 8.189, 8.962], [4.227, 5.672, 1.631], [10.251, 3.878, 5.128], [10.809, 4.155, 9.017], [1.788, 12.952, 7.376], [5.63, 12.375, 0.873], [11.678, 10.723, 11.704], [3.824, 6.662, 11.776], [3.601, 9.714, 6.301], [8.838, 8.074, 10.908], [12.389, 9.846, 3.646], [5.213, 2.421, 13.212], [9.069, 10.963, 8.701], [11.659, 5.39, 12.622], [11.308, 5.729, 2.201], [1.59, 10.997, 3.532], [6.913, 1.439, 10.172], [5.693, 12.565, 8.418], [8.093, 11.576, 12.238], [13.198, 13.729, 2.846], [7.916, 7.049, 3.067], [0.293, 4.841, 10.333], [0.903, 6.229, 14.134], [0.21, 8.323, 11.255], [6.424, 8.666, 13.906], [9.234, 7.157, 7.006], [2.89, 4.492, 5.32], [1.29, 7.317, 3.319], [12.704, 11.987, 7.698], [5.481, 6.82, 5.348], [6.132, 7.995, 8.977], [9.733, 0.486, 8.175], [13.162, 1.746, 6.835], [10.147, 12.359, 5.055], [10.996, 13.032, 14.216], [10.282, 8.576, 0.107], [3.894, 3.638, 9.29], [0.267, 9.056, 6.735], [1.077, 2.206, 12.859], [3.293, 1.809, 2.489]]}}, "structure_relaxed_by_dft": {"cubic_cell_side_angstrom": 14.288, "positions_angstrom": {"Ge": [[9.477, 4.622, 7.26], [3.821, 3.996, 3.212], [2.6, 5.519, 9.962], [3.951, 11.668, 7.968], [6.53, 5.437, 1.922], [9.332, 6.665, 1.199], [5.675, 14.051, 6.092], [1.954, 7.862, 12.759], [12.079, 9.741, 6.967], [7.716, 11.765, 4.586], [13.75, 6.262, 12.172], [0.538, 2.307, 10.413], [2.482, 1.27, 8.675], [1.343, 11.441, 13.559], [0.225, 9.259, 4.446], [8.518, 9.338, 13.121], [10.472, 12.463, 7.691], [2.532, 14.268, 5.285], [7.486, 13.2, 0.03], [13.776, 11.562, 2.587], [10.055, 0.593, 5.339], [1.887, 14.239, 12.296], [4.007, 8.451, 8.425], [10.512, 9.608, 10.208], [6.901, 6.345, 7.206], [10.216, 1.188, 0.359], [10.309, 12.826, 11.843], [12.689, 4.76, 0.467], [7.112, 1.016, 12.793], [11.695, 1.868, 8.554], [13.238, 13.988, 0.226], [5.559, 1.532, 1.991], [4.426, 2.689, 11.38], [7.423, 14.115, 2.724], [5.799, 8.931, 5.038], [6.495, 10.311, 1.556], [12.621, 3.725, 5.569], [0.701, 5.477, 4.599]], "Se": [[12.319, 2.152, 0.735], [7.893, 5.112, 0.022], [7.756, 9.654, 5.961], [7.193, 4.001, 7.521], [2.194, 6.98, 8.156], [12.619, 1.287, 10.62], [2.363, 13.401, 0.179], [13.617, 10.792, 0.32], [9.304, 2.031, 12.681], [9.077, 1.642, 2.388], [4.785, 9.438, 2.982], [3.727, 10.306, 9.906], [0.66, 12.369, 11.462], [4.216, 1.577, 6.449], [7.548, 0.978, 5.205], [3.059, 9.781, 13.636], [8.607, 10.701, 2.478], [3.695, 0.251, 10.743], [13.81, 3.686, 3.504], [13.494, 5.768, 6.442], [6.212, 3.558, 3.482], [4.479, 12.874, 4.469], [11.979, 8.25, 9.024], [4.167, 5.774, 1.629], [10.255, 3.705, 5.207], [10.906, 4.052, 9.056], [2.042, 12.947, 7.539], [5.354, 12.171, 0.626], [11.635, 10.727, 11.931], [3.762, 6.642, 11.697], [3.805, 9.756, 6.372], [8.78, 8.196, 11.069], [12.381, 9.918, 3.611], [5.675, 2.494, 14.095], [9.042, 11.038, 8.913], [11.632, 5.416, 12.576], [11.181, 5.601, 2.178], [1.57, 11.045, 3.575], [6.654, 1.951, 10.62], [6.063, 12.745, 8.04], [8.069, 11.651, 12.408], [13.228, 13.806, 2.727], [7.882, 6.969, 3.099], [0.264, 4.846, 10.269], [0.822, 6.205, 14.137], [0.146, 8.372, 11.286], [6.485, 8.65, 14.112], [9.19, 6.969, 7.067], [2.757, 4.453, 5.299], [1.292, 7.402, 3.37], [12.704, 12.042, 7.993], [5.375, 6.631, 5.415], [6.124, 7.64, 9.036], [9.736, 0.513, 8.046], [13.264, 1.743, 6.76], [10.121, 12.266, 5.275], [10.773, 13.137, 0.089], [10.314, 8.611, 0.2], [3.824, 3.721, 9.055], [0.187, 9.107, 6.756], [0.97, 2.06, 12.781], [3.149, 1.881, 2.435]]}}, "run_times": ["melt and quench on a learned NEP in LAMMPS, and an anneal on PET-MAD-S 1.6, 6 runs (100 atoms): 821 to 847 s each on 4 vCPUs (AMD EPYC).", "r²SCAN+rVV10 relaxation in VASP, 6 runs (100 atoms): 348 to 2,432 s each on 16 vCPUs (AMD EPYC, Intel Xeon).", "r²SCAN response to a field in VASP, 4 runs (100 atoms): 1,150 to 2,732 s each on 16 vCPUs (AMD EPYC, Intel Xeon).", "r²SCAN+rVV10 force constants in VASP, 4 runs (100 atoms): 336 to 607 s each on 16 vCPUs (AMD EPYC).", "r²SCAN+rVV10 elastic constants in VASP, 6 runs (100 atoms): 732 to 1,414 s each on 16 vCPUs (AMD EPYC, Intel Xeon).", "HSE06 levels in VASP, 4 runs (100 atoms): 154 to 227 s each on 16 vCPUs (AMD EPYC, Intel Xeon).", "r²SCAN optical spectrum in VASP, 4 runs (100 atoms): 423 to 670 s each on 16 vCPUs (AMD EPYC, Intel Xeon)."]}